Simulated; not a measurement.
{"formula": "Y2Ir5B2", "space_group": "R-3m", "property": "optical response and colour of a metal", "method": {"name": "r²SCAN", "program": "dft", "known_error": "In our tests on 21 metals, its reflectance near 633 nm missed the measured one by 4 percentage points in the median, but by 19 to 28 in copper, TiN and AuAl₂, and in an earlier test by 38 in VN."}, "notes": ["The spectrum is that of independent particles, without local fields or spin–orbit coupling. The free electrons' damping isn't calculated, but taken as 0.1 eV. The transitions between bands are smeared by 0.1 eV, and their lifetimes, which would smooth peaks and dips, are left out.", "A reflectance is a flat surface's at normal incidence, and the colour is that of its mirror reflection in daylight. They and ε are means over polarisations. The film is free-standing and has that mean ε, and the sunlight is AM1.5G. The sphere is far smaller than the wavelength, and a value for a range is a mean over photon energy.", "The lowest plasmon is taken as the first energy at which ε₁ rises through zero with an ε₂ under 2, or under 5 if that zero is sharp. The strongest peak of energy loss can lie far higher. Over 8 eV ε₁ often grazes zero, so the plasmon can be many eV wide, and another zero could have counted. Its energy hasn't been tested against measurement."], "structure": {"cell": {"a": 5.433, "c": 31.605}, "sites": [["Y", "6c", 0, 0, 0.3483], ["Y", "6c", 0, 0, 0.4503], ["Ir", "3a", 0, 0, 0], ["Ir", "9d", 0.5, 0, 0.5], ["Ir", "18h", 0.1643, 0.8357, 0.9296], ["B", "6c", 0, 0, 0.1175], ["B", "6c", 0, 0, 0.2163]], "relaxed_in": "r²SCAN", "starting_structure": "a guess, made by putting other elements into another crystal's structure, and relaxing or resizing it with learned potentials"}, "values": {"unscreened_plasma_energy_of_free_electrons_eV": 2.2, "least_unscreened_plasma_energy_over_polarisations_eV": 1.91, "polarisation_of_plasmon_and_onset": "along c", "lowest_plasmon_eV": 16.2, "interband_onset_eV": null, "reflectance_percent": {"450 nm": 54, "550 nm": 59, "633 nm": 57, "650 nm": 56}, "permittivity_at_633_nm": {"ε1": 3.5, "ε2": 27}, "interband_ε2": {"0.5 eV": 90, "0.75 eV": 57, "1 eV": 47, "1.25 eV": 35, "1.5 eV": 30, "2 eV": 28, "3 eV": 17, "5 eV": 7.5}, "colour_CIELAB": {"L*": 81, "a*": -1, "b*": 4, "C*": 4}, "sunlight_absorbed_by_an_opaque_piece_percent": 40, "daylight_through_a_10_nm_film_percent": 18, "width_of_hyperbolic_range_eV": 0.0, "absorption_of_a_small_sphere_in_water_um2_per_um3": {"400 to 700 nm": 12, "700 to 1350 nm": 3.8}, "mean_interband_ε2_from_800_to_2500_nm": 48}, "ground_state": {"method": "r²SCAN", "program": "dft", "energy_above_hull_meV_per_atom": 0, "magnetic_order": "none"}, "notes_on_the_results": {"notes": ["The free electrons' plasma energy is 2.20 eV (1.9 across c and 2.7 along c). The plasmon is given for light polarised along c, where the crystal conducts best. That polarisation's ε₁ first rises through zero at 0.24 eV, but with an ε₂ of 217 that is too damped to count as a plasmon. The lowest zero that is sharp, or has little loss, is the plasmon at 16.20 eV.", "For light polarised along c, the ε₂ of the transitions between bands is already over 1 at 0.3 eV, the lowest energy that is looked at, so no onset is given. A clear window, in which it stays under 1 just above the plasmon, is looked for only where the plasmon lies under 5 eV.", "At 633 nm, by axis, ε is 9.4 + 26i across c and −8.3 + 31i along c. Depending on the polarisation, it reflects 53% across c and 65% along c, a contrast of 12 points.", "The absorption of a small sphere of it in water has no strong, clear peak between 0.5 and 5 eV, but rises to 62 μm² per μm³ by 5 eV. The sphere's plasmon needs ε₁ near −3.5 and a small ε₂.", "From 0.50 eV to 2.34 eV, ε₁ is negative for one polarisation and positive for another, and that is the widest of several such stretches. But to count as hyperbolic it has to be larger in size than ε₂ in both, and no such range is 0.05 eV wide. Within that stretch it comes nearest at 1.36 eV, where ε is 13 + 31i across c and −17 + 30i along c."]}, "run_times": {"this_property": ["r²SCAN single point with independent-particle optics (18 atoms, 256 k-points, 266 bands, k·p interpolation between the k-points): 5.7 min on 4 vCPUs (Intel Xeon)."]}}